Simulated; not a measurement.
{"material": "Sc₃CoC₄ on AlGaAs₂(110)", "family": "metallic compounds on III–V and II–VI semiconductors", "design": {"semiconductor": "AlGaAs2", "face": "(110)", "contact": "Sc3CoC4"}, "name": "Sc₃CoC₄ on AlGaAs₂(110)", "semiconductor": "AlGaAs2", "semiconductor_face": "(110)", "contact": "Sc3CoC4", "contact_structure": "relaxed from COD 4109719", "contact_space_group": "Immm", "spin": "none, so any magnetic order is left out", "terminating_element": null, "segregated_element": null, "method": "Periodic cells of alternating semiconductor and contact, each with two interfaces and its own orientation of the contact, which takes the strain. The learned potential PET-MAD chose each cell's endings and arrangement. Our DFT code then relaxed all but the semiconductor's middle in r²SCAN (PAW, 480 eV). A barrier joins r²SCAN's Fermi level to the bulk's HSE06 band edges through the electrostatic potential in that middle, with spin–orbit coupling in the valence edge. It and the interface energy are means of the cell's two interfaces. The interface energy is against the bulk semiconductor and the strained contact, whose strain energy is the learned potential's, at the chemical potentials given, which are in the middle of any range that is left free, and against the pure element for any added atoms. That with no reservoir has each cell at the potentials that favour it least, of those that the two crystals allow with the difference between the two mixed elements held as given. A relaxation has settled once its forces are under 0.12 eV/Å and the next step promises under 0.03 eV, or once they are under 0.35 eV/Å and two steps have gained under 0.03 eV.", "check_against_measurements": {"summary": "This method failed its comparison with measurements on such contacts. Against 47 published barriers of cleanly laid contacts on III–V crystals, nearly all pure metals and two on an antimony-covered face, it was 0.30 eV off (root mean square), and 0.19 eV too low on average. The difference between two contacts on one crystal was 0.22 eV off, which is worse than the 0.17 eV of predicting none, though the difference between two semiconductors under one metal did beat that. These compounds, the ordered alloys and interface energies are unchecked. So these values are this method's, and aren't known to be a real contact's.", "properties": {}}, "notes": ["arsenic's chemical potential is against its layers as r²SCAN relaxed them, which lie much further apart than in grey arsenic", "every interface is clean and at 0 K; the search lets the outer 3 to 4 Å of each crystal mix, which for a reactive metal can take up most or all of the contact, as that may be only 11 Å thick", "the search is short and can miss the lowest arrangement, and the barriers have no image lowering or band bending", "the k-mesh is shifted to leave out the zone's centre, so states at a band's very edge aren't sampled; a negative barrier means that the Fermi level lies in the band, and its size is rough", "VASP supplied the band edges' small steps from the k-mesh to the true extrema, and the spin–orbit shift", "the two mixed elements' chemical potentials differ as the energies of formation of AlAs and GaAs do, or as nearly as the contact allows", "AlGaAs₂ is an ordered crystal, which stands for the alloy with equal parts", "a parent compound's calculated gap is 0.2 to 0.4 eV too narrow, so this crystal's is probably narrower than the real alloy's"], "caution": "Some of these results are doubtful; see the notes after them.", "electron_barrier_eV": 0.59, "hole_barrier_eV": 1.15, "hse06_band_gap_eV": 1.74, "interface_energy_J_per_m2": 0.28, "interface_energy_with_no_reservoir_J_per_m2": 1.46, "values_are": "means over the cells", "cells_without_a_result": 0, "barrier_standard_error_eV": 0.13, "barrier_standard_error_is": "from these cells' scatter", "chemical_potentials_against_the_elements_eV": {"Al": -0.79, "Ga": -0.45, "As": -0.45, "Sc": -0.54, "Co": -1.63, "C": -0.41}, "cells": [{"contact_face": "(001)", "contact_strains_percent": [5.7, -3.1], "area_angstrom2": 91.0, "formula": "C48Al28As59Co12Ga28Sc50", "electron_barrier_eV": 0.41, "hole_barrier_eV": 1.33, "interface_energy_J_per_m2": 0.0, "k_mesh": [4, 2, 1], "largest_force_eV_per_angstrom": 0.048, "relaxation_settled": true, "thickest_mixed_layer_angstrom": 2.0, "contact_atoms": 110, "contact_atoms_over_3.6_angstrom_from_the_semiconductors": 85, "structure_from_the_learned_potential": {"lattice_angstrom": [[4.015, 5.667, 0.0], [-12.044, 5.667, 0.0], [4.139, 0.092, 43.69]], "species": ["C", "C", "C", "C", "C", "C", "C", "C", "C", "C", "C", "C", "Sc", "Sc", "Sc", "Sc", "Sc", "Sc", "Sc", "Sc", "Sc", "Sc", "Sc", "Sc", "As", "As", "As", "Ga", "As", "Sc", "Al", "As", "Al", "As", "Al", "Al", "As", "As", "As", "As", "Ga", "As", "As", "Ga", "Ga", "Ga", "Al", "Al", "Al", "Al", "As", "As", "As", "As", "Ga", "As", "Ga", "As", "Ga", "As", "Ga", "As", "Al", "Al", "Al", "Al", "As", "As", "As", "As", "Ga", "As", "Ga", "As", "Ga", "As", "Ga", "As", "Al", "Al", "Al", "Al", "As", "As", "As", "As", "Ga", "As", "Ga", "As", "Ga", "As", "Ga", "As", "Al", "Al", "Al", "Al", "As", "As", "As", "As", "Ga", "As", "Ga", "As", "Ga", "As", "Ga", "As", "As", "As", "As", "As", "Al", "Al", "Al", "Al", "Ga", "Ga", "Ga", "Ga", "As", "As", "As", "As", "As", "As", "As", "Al", "Al", "Al", "Sc", "As", "Al", "Ga", "Ga", "Ga", "As", "As", "As", "Sc", "Sc", "Sc", "Sc", "Sc", "Sc", "Sc", "Sc", "Sc", "Sc", "Sc", "Sc", "C", "C", "C", "C", "C", "C", "C", "C", "C", "C", "C", "C", "Co", "Co", "Co", "Co", "Co", "Co", "Sc", "Sc", "Sc", "Sc", "Sc", "Sc", "C", "C", "C", "C", "C", "C", "C", "C", "C", "C", "C", "C", "Sc", "Sc", "Sc", "Sc", "Sc", "Sc", "Sc", "Sc", "Sc", "Sc", "Sc", "Sc", "C", "C", "C", "C", "C", "C", "C", "C", "C", "C", "C", "C", "Co", "Co", "Co", "Co", "Co", "Co", "Sc", "Sc", "Sc", "Sc", "Sc", "Sc"], "cartesian_positions_angstrom": [[-2.961, 8.144, -17.331], [-8.299, 8.148, -17.361], [-7.222, 7.165, -17.346], [-1.839, 7.196, -17.288], [-5.216, 9.974, -17.335], [-10.281, 5.317, -17.332], [1.466, 4.306, -17.29], [-0.544, 1.464, -17.28], [0.398, 5.293, -17.257], [-1.588, 2.481, -17.237], [-3.858, 4.31, -17.226], [-4.908, 5.325, -17.235], [-8.419, 10.462, -16.805], [-10.436, 7.645, -16.784], [-5.098, 7.651, -16.741], [-7.088, 4.852, -16.731], [0.304, 7.618, -16.64], [-1.727, 4.832, -16.574], [-2.453, 7.817, -15.12], [-7.823, 7.726, -15.143], [-5.755, 10.496, -15.1], [-0.997, 1.831, -15.022], [0.992, 4.644, -14.973], [-4.365, 4.825, -14.94], [-10.363, 7.444, -14.196], [-8.427, 10.49, -14.221], [-5.234, 7.6, -14.145], [-7.13, 5.003, -14.08], [0.424, 7.272, -14.011], [-1.709, 5.891, -12.772], [-6.011, 3.085, -12.353], [-0.06, 3.98, -12.192], [-2.308, 2.71, -12.101], [-3.972, 4.509, -12.104], [-10.061, 8.338, -11.985], [-5.815, 8.51, -11.976], [-8.011, 9.718, -11.956], [-8.019, 4.448, -11.866], [-1.925, 7.148, -10.2], [-2.079, 1.322, -10.097], [-0.036, 5.524, -10.079], [-5.973, 7.147, -9.977], [-10.08, 7.047, -9.958], [-8.068, 11.313, -10.028], [-3.963, 5.748, -10.001], [-7.995, 5.777, -9.893], [-2.034, 2.769, -8.062], [-1.956, 8.485, -8.068], [-10.072, 8.51, -7.994], [-6.001, 8.546, -7.978], [-3.983, 4.25, -8.054], [-0.049, 4.202, -8.032], [-8.05, 9.896, -8.034], [-7.984, 4.238, -8.008], [-8.029, 5.667, -6.022], [-6.022, 7.089, -6.022], [-4.015, 5.667, -6.022], [-2.007, 7.089, -6.022], [4.015, 5.667, -6.022], [-10.037, 7.089, -6.022], [0.0, 5.667, -6.022], [-2.007, 1.422, -6.022], [-6.022, 8.5, -4.015], [-6.022, 2.833, -4.015], [2.007, 2.833, -4.015], [-2.007, 2.833, -4.015], [-8.029, 4.245, -4.015], [-4.015, 4.245, -4.015], [-8.029, 9.911, -4.015], [0.0, 4.245, -4.015], [-8.029, 5.667, -2.007], [-6.022, 7.089, -2.007], [-4.015, 5.667, -2.007], [-2.007, 7.089, -2.007], [4.015, 5.667, -2.007], [-10.037, 7.089, -2.007], [0.0, 5.667, -2.007], [-2.007, 1.422, -2.007], [-6.022, 8.5, 0.0], [-6.022, 2.833, 0.0], [-10.037, 8.5, 0.0], [-2.007, 2.833, 0.0], [-8.029, 4.245, 0.0], [-4.015, 4.245, 0.0], [-8.029, 9.911, 0.0], [0.0, 4.245, 0.0], [-8.029, 5.667, 2.007], [-6.022, 7.089, 2.007], [-4.015, 5.667, 2.007], [-2.007, 7.089, 2.007], [4.015, 5.667, 2.007], [-10.037, 7.089, 2.007], [0.0, 5.667, 2.007], [-2.007, 1.422, 2.007], [-6.022, 8.5, 4.015], [-6.022, 2.833, 4.015], [-10.037, 8.5, 4.015], [-2.007, 2.833, 4.015], [-8.029, 4.245, 4.015], [-4.015, 4.245, 4.015], [-8.029, 9.911, 4.015], [0.0, 4.245, 4.015], [-8.029, 5.667, 6.022], [-6.022, 7.089, 6.022], [-4.015, 5.667, 6.022], [-2.007, 7.089, 6.022], [4.015, 5.667, 6.022], [-10.037, 7.089, 6.022], [0.0, 5.667, 6.022], [-2.007, 1.422, 6.022], [-8.031, 4.151, 7.927], [-0.008, 4.222, 8.021], [-8.02, 9.951, 8.057], [-4.041, 4.212, 8.053], [-10.016, 8.524, 8.033], [-2.026, 2.822, 8.034], [-6.062, 8.476, 8.037], [-1.996, 8.424, 8.069], [-7.966, 5.658, 9.751], [-0.015, 5.667, 9.981], [-8.009, 11.404, 10.04], [-4.103, 5.575, 10.087], [-2.045, 1.437, 10.088], [-9.966, 7.137, 10.115], [-2.074, 6.988, 10.115], [-5.984, 7.148, 10.097], [-7.897, 4.416, 11.901], [-0.092, 4.219, 11.971], [-7.975, 9.985, 12.004], [-10.048, 8.674, 12.126], [-2.111, 2.814, 12.124], [-2.172, 8.403, 12.117], [-7.629, 6.994, 12.205], [-4.162, 4.226, 12.209], [-5.723, 8.846, 12.701], [-5.484, 5.472, 13.994], [-7.008, 10.645, 14.225], [-0.197, 5.083, 14.234], [-3.45, 7.626, 14.227], [-9.194, 7.593, 14.278], [-2.314, 1.743, 14.299], [-8.239, 4.848, 15.081], [-2.936, 4.905, 15.212], [-6.314, 7.825, 15.25], [-0.926, 7.777, 15.268], [0.318, 2.09, 15.306], [2.458, 4.846, 15.303], [-5.613, 4.926, 16.817], [-0.27, 4.905, 16.893], [-3.604, 7.74, 16.862], [-6.957, 10.575, 16.907], [-8.975, 7.713, 16.913], [-2.288, 2.08, 16.927], [-8.797, 5.412, 17.408], [-7.768, 4.392, 17.412], [-2.423, 4.403, 17.466], [-3.473, 5.416, 17.458], [-0.402, 7.258, 17.483], [-5.744, 7.271, 17.473], [0.934, 1.593, 17.499], [1.885, 5.402, 17.499], [-1.479, 8.242, 17.479], [-0.159, 2.558, 17.514], [-6.844, 8.228, 17.499], [2.944, 4.39, 17.516], [-6.619, 3.495, 18.944], [-9.967, 6.328, 18.969], [-1.275, 3.494, 18.985], [-4.621, 6.327, 18.95], [-7.964, 9.146, 18.986], [0.731, 6.32, 18.984], [-7.284, 6.304, 18.97], [1.4, 3.485, 19.004], [-1.944, 6.324, 18.98], [-5.276, 9.154, 18.971], [-0.603, 0.648, 19.005], [-3.957, 3.504, 18.979], [-7.738, 4.438, 20.411], [0.957, 1.598, 20.449], [-2.385, 4.438, 20.43], [-5.734, 7.27, 20.419], [2.962, 4.431, 20.45], [-0.379, 7.269, 20.43], [-1.492, 8.214, 20.426], [-8.858, 5.38, 20.415], [-0.157, 2.548, 20.452], [-3.5, 5.383, 20.426], [-6.847, 8.211, 20.425], [1.848, 5.38, 20.45], [-5.62, 4.903, 21.193], [-8.972, 7.742, 21.211], [-0.268, 4.899, 21.221], [-3.613, 7.736, 21.187], [-6.964, 10.578, 21.206], [-2.275, 2.067, 21.209], [-8.305, 4.903, 22.647], [0.398, 2.072, 22.686], [-2.938, 4.903, 22.662], [-6.299, 7.737, 22.654], [2.405, 4.902, 22.681], [-0.931, 7.736, 22.663], [-6.183, 5.384, 23.409], [-9.528, 8.217, 23.456], [-0.816, 5.384, 23.457], [-4.173, 8.215, 23.406], [-7.524, 11.049, 23.448], [-2.819, 2.554, 23.445], [-8.418, 7.269, 23.442], [0.295, 4.437, 23.467], [-3.052, 7.269, 23.411], [-6.413, 10.102, 23.436], [-1.718, 1.605, 23.454], [-5.06, 4.439, 23.412], [-7.302, 6.326, 24.866], [1.413, 3.504, 24.954], [-1.931, 6.329, 24.886], [-5.298, 9.159, 24.856], [-0.614, 0.656, 24.931], [-3.938, 3.488, 24.876], [-7.992, 9.173, 24.91], [0.756, 6.305, 24.923], [-6.618, 3.486, 24.842], [-9.993, 6.33, 24.896], [-1.248, 3.487, 24.924], [-4.614, 6.316, 24.845]]}, "structure_relaxed_in_r2scan": {"lattice_angstrom": [[4.015, 5.667, 0.0], [-12.044, 5.667, 0.0], [4.139, 0.086, 43.669]], "species": ["C", "C", "C", "C", "C", "C", "C", "C", "C", "C", "C", "C", "Sc", "Sc", "Sc", "Sc", "Sc", "Sc", "Sc", "Sc", "Sc", "Sc", "Sc", "Sc", "As", "As", "As", "Ga", "As", "Sc", "Al", "As", "Al", "As", "Al", "Al", "As", "As", "As", "As", "Ga", "As", "As", "Ga", "Ga", "Ga", "Al", "Al", "Al", "Al", "As", "As", "As", "As", "Ga", "As", "Ga", "As", "Ga", "As", "Ga", "As", "Al", "Al", "Al", "Al", "As", "As", "As", "As", "Ga", "As", "Ga", "As", "Ga", "As", "Ga", "As", "Al", "Al", "Al", "Al", "As", "As", "As", "As", "Ga", "As", "Ga", "As", "Ga", "As", "Ga", "As", "Al", "Al", "Al", "Al", "As", "As", "As", "As", "Ga", "As", "Ga", "As", "Ga", "As", "Ga", "As", "As", "As", "As", "As", "Al", "Al", "Al", "Al", "Ga", "Ga", "Ga", "Ga", "As", "As", "As", "As", "As", "As", "As", "Al", "Al", "Al", "Sc", "As", "Al", "Ga", "Ga", "Ga", "As", "As", "As", "Sc", "Sc", "Sc", "Sc", "Sc", "Sc", "Sc", "Sc", "Sc", "Sc", "Sc", "Sc", "C", "C", "C", "C", "C", "C", "C", "C", "C", "C", "C", "C", "Co", "Co", "Co", "Co", "Co", "Co", "Sc", "Sc", "Sc", "Sc", "Sc", "Sc", "C", "C", "C", "C", "C", "C", "C", "C", "C", "C", "C", "C", "Sc", "Sc", "Sc", "Sc", "Sc", "Sc", "Sc", "Sc", "Sc", "Sc", "Sc", "Sc", "C", "C", "C", "C", "C", "C", "C", "C", "C", "C", "C", "C", "Co", "Co", "Co", "Co", "Co", "Co", "Sc", "Sc", "Sc", "Sc", "Sc", "Sc"], "cartesian_positions_angstrom": [[-2.943, 8.152, -17.339], [-8.299, 8.127, -17.362], [-7.206, 7.179, -17.348], [-1.832, 7.218, -17.312], [-5.207, 10.008, -17.339], [-10.303, 5.301, -17.345], [1.468, 4.331, -17.305], [-0.531, 1.468, -17.321], [0.395, 5.295, -17.283], [-1.592, 2.444, -17.274], [-3.835, 4.332, -17.252], [-4.9, 5.312, -17.248], [-8.427, 10.45, -16.789], [-10.439, 7.659, -16.793], [-5.082, 7.664, -16.742], [-7.081, 4.834, -16.725], [0.295, 7.637, -16.665], [-1.719, 4.87, -16.567], [-2.437, 7.774, -15.1], [-7.824, 7.684, -15.142], [-5.771, 10.487, -15.106], [-0.992, 1.854, -15.08], [0.949, 4.678, -15.014], [-4.359, 4.863, -14.981], [-10.378, 7.466, -14.214], [-8.468, 10.522, -14.197], [-5.227, 7.642, -14.155], [-7.124, 4.97, -14.1], [0.409, 7.326, -14.035], [-1.754, 5.852, -12.813], [-6.038, 3.014, -12.313], [-0.065, 4.01, -12.125], [-2.305, 2.741, -12.109], [-4.026, 4.491, -12.078], [-10.079, 8.342, -12.009], [-5.802, 8.537, -11.98], [-8.013, 9.691, -11.952], [-7.991, 4.448, -11.856], [-1.935, 7.138, -10.141], [-2.071, 1.336, -10.099], [-0.04, 5.541, -10.068], [-5.959, 7.162, -9.969], [-10.07, 7.049, -9.962], [-8.058, 11.314, -10.045], [-3.966, 5.738, -9.998], [-7.978, 5.796, -9.898], [-2.03, 2.775, -8.072], [-1.962, 8.492, -8.06], [-10.072, 8.51, -8.012], [-6.0, 8.558, -7.99], [-3.986, 4.253, -8.039], [-0.044, 4.216, -8.016], [-8.051, 9.908, -8.029], [-7.981, 4.257, -8.004], [-8.029, 5.667, -6.022], [-6.022, 7.089, -6.022], [-4.015, 5.667, -6.022], [-2.007, 7.089, -6.022], [4.015, 5.667, -6.022], [-10.037, 7.089, -6.022], [0.0, 5.667, -6.022], [-2.007, 1.422, -6.022], [-6.022, 8.5, -4.015], [-6.022, 2.833, -4.015], [2.007, 2.833, -4.015], [-2.007, 2.833, -4.015], [-8.029, 4.245, -4.015], [-4.015, 4.245, -4.015], [-8.029, 9.911, -4.015], [0.0, 4.245, -4.015], [-8.029, 5.667, -2.007], [-6.022, 7.089, -2.007], [-4.015, 5.667, -2.007], [-2.007, 7.089, -2.007], [4.015, 5.667, -2.007], [-10.037, 7.089, -2.007], [0.0, 5.667, -2.007], [-2.007, 1.422, -2.007], [-6.022, 8.5, 0.0], [-6.022, 2.833, 0.0], [-10.037, 8.5, 0.0], [-2.007, 2.833, 0.0], [-8.029, 4.245, 0.0], [-4.015, 4.245, 0.0], [-8.029, 9.911, 0.0], [0.0, 4.245, 0.0], [-8.029, 5.667, 2.007], [-6.022, 7.089, 2.007], [-4.015, 5.667, 2.007], [-2.007, 7.089, 2.007], [4.015, 5.667, 2.007], [-10.037, 7.089, 2.007], [0.0, 5.667, 2.007], [-2.007, 1.422, 2.007], [-6.022, 8.5, 4.015], [-6.022, 2.833, 4.015], [-10.037, 8.5, 4.015], [-2.007, 2.833, 4.015], [-8.029, 4.245, 4.015], [-4.015, 4.245, 4.015], [-8.029, 9.911, 4.015], [0.0, 4.245, 4.015], [-8.029, 5.667, 6.022], [-6.022, 7.089, 6.022], [-4.015, 5.667, 6.022], [-2.007, 7.089, 6.022], [4.015, 5.667, 6.022], [-10.037, 7.089, 6.022], [0.0, 5.667, 6.022], [-2.007, 1.422, 6.022], [-8.033, 4.166, 7.925], [-0.017, 4.228, 8.015], [-8.029, 9.964, 8.059], [-4.045, 4.227, 8.037], [-10.025, 8.527, 8.042], [-2.037, 2.822, 8.049], [-6.065, 8.49, 8.046], [-2.001, 8.433, 8.078], [-7.986, 5.679, 9.761], [-0.031, 5.641, 10.011], [-8.019, 11.407, 10.07], [-4.127, 5.591, 10.081], [-2.063, 1.429, 10.076], [-9.983, 7.134, 10.082], [-2.076, 6.989, 10.096], [-6.006, 7.169, 10.086], [-7.891, 4.404, 11.861], [-0.087, 4.188, 11.999], [-8.008, 10.015, 12.058], [-10.036, 8.646, 12.098], [-2.137, 2.82, 12.111], [-2.172, 8.404, 12.105], [-7.534, 6.963, 12.305], [-4.173, 4.232, 12.177], [-5.754, 8.929, 12.704], [-5.41, 5.377, 14.091], [-6.979, 10.67, 14.258], [-0.121, 5.128, 14.246], [-3.435, 7.659, 14.231], [-9.303, 7.469, 14.219], [-2.36, 1.739, 14.285], [-8.212, 4.789, 15.107], [-2.882, 4.939, 15.239], [-6.291, 7.811, 15.251], [-0.945, 7.819, 15.29], [0.29, 2.112, 15.299], [2.498, 4.833, 15.294], [-5.572, 4.902, 16.828], [-0.251, 4.911, 16.893], [-3.589, 7.713, 16.882], [-6.973, 10.587, 16.915], [-8.976, 7.737, 16.878], [-2.287, 2.081, 16.922], [-8.806, 5.371, 17.395], [-7.738, 4.409, 17.419], [-2.408, 4.414, 17.486], [-3.45, 5.414, 17.487], [-0.396, 7.266, 17.498], [-5.728, 7.293, 17.476], [0.93, 1.604, 17.489], [1.894, 5.399, 17.499], [-1.467, 8.242, 17.505], [-0.149, 2.574, 17.515], [-6.847, 8.211, 17.496], [2.94, 4.393, 17.518], [-6.614, 3.5, 18.937], [-9.957, 6.336, 18.941], [-1.272, 3.493, 18.968], [-4.615, 6.321, 18.947], [-7.97, 9.138, 18.97], [0.742, 6.327, 18.972], [-7.281, 6.314, 18.94], [1.401, 3.494, 18.991], [-1.928, 6.329, 18.988], [-5.278, 9.159, 18.947], [-0.597, 0.657, 18.992], [-3.944, 3.502, 18.988], [-7.734, 4.444, 20.393], [0.966, 1.602, 20.427], [-2.375, 4.444, 20.424], [-5.73, 7.273, 20.404], [2.968, 4.437, 20.433], [-0.367, 7.274, 20.423], [-1.491, 8.216, 20.421], [-8.855, 5.379, 20.393], [-0.156, 2.544, 20.43], [-3.498, 5.382, 20.422], [-6.85, 8.206, 20.404], [1.849, 5.378, 20.43], [-5.619, 4.907, 21.177], [-8.966, 7.74, 21.188], [-0.262, 4.906, 21.203], [-3.612, 7.739, 21.173], [-6.956, 10.577, 21.18], [-2.268, 2.074, 21.196], [-8.301, 4.908, 22.636], [0.405, 2.074, 22.667], [-2.935, 4.911, 22.652], [-6.295, 7.739, 22.64], [2.411, 4.905, 22.662], [-0.927, 7.741, 22.653], [-6.183, 5.373, 23.399], [-9.526, 8.21, 23.433], [-0.816, 5.381, 23.441], [-4.176, 8.207, 23.402], [-7.522, 11.042, 23.422], [-2.821, 2.549, 23.431], [-8.411, 7.266, 23.423], [0.303, 4.439, 23.444], [-3.047, 7.272, 23.406], [-6.405, 10.1, 23.415], [-1.71, 1.61, 23.436], [-5.056, 4.437, 23.403], [-7.303, 6.32, 24.854], [1.425, 3.499, 24.934], [-1.926, 6.325, 24.881], [-5.3, 9.148, 24.845], [-0.613, 0.659, 24.908], [-3.934, 3.491, 24.868], [-7.986, 9.176, 24.876], [0.757, 6.315, 24.892], [-6.62, 3.488, 24.834], [-9.989, 6.318, 24.863], [-1.246, 3.5, 24.888], [-4.614, 6.314, 24.84]]}}, {"contact_face": "(110)", "contact_strains_percent": [2.8, 1.1], "area_angstrom2": 68.3, "formula": "C39Al18As38Co10Ga18Sc35", "electron_barrier_eV": 0.84, "hole_barrier_eV": 0.9, "interface_energy_J_per_m2": 0.62, "k_mesh": [6, 2, 1], "largest_force_eV_per_angstrom": 0.081, "relaxation_settled": true, "thickest_mixed_layer_angstrom": 2.4, "contact_atoms": 84, "contact_atoms_over_3.6_angstrom_from_the_semiconductors": 52, "structure_from_the_learned_potential": {"lattice_angstrom": [[0.0, 5.667, 0.0], [-12.044, 0.0, 0.0], [4.913, 0.473, 39.499]], "species": ["C", "C", "C", "C", "Sc", "Sc", "Sc", "Sc", "C", "C", "C", "C", "Co", "Sc", "Co", "Sc", "C", "C", "Al", "C", "C", "Sc", "Sc", "Sc", "Al", "As", "As", "Sc", "Sc", "As", "As", "Ga", "Ga", "As", "Ga", "Al", "Al", "Al", "As", "As", "As", "Ga", "As", "Ga", "As", "Ga", "As", "Al", "Al", "Al", "As", "As", "As", "Ga", "As", "Ga", "As", "Ga", "As", "Al", "Al", "Al", "As", "As", "As", "Ga", "As", "Ga", "As", "Ga", "As", "Al", "Al", "Al", "As", "As", "As", "Ga", "As", "Ga", "As", "Ga", "As", "As", "As", "As", "Al", "Al", "Al", "Ga", "Ga", "As", "Ga", "As", "As", "As", "As", "Al", "Sc", "Sc", "As", "Sc", "Sc", "C", "C", "C", "Sc", "Co", "Sc", "Co", "C", "C", "C", "C", "Sc", "Sc", "Sc", "Sc", "C", "C", "C", "C", "Co", "Co", "Sc", "Sc", "C", "C", "C", "C", "Sc", "Sc", "Sc", "Sc", "C", "C", "C", "C", "Co", "Co", "Sc", "Sc", "C", "C", "C", "C", "Sc", "Sc", "Sc", "Sc", "C", "C", "C", "C", "Co", "Co", "Sc", "Sc"], "cartesian_positions_angstrom": [[-1.743, 0.28, -16.258], [-7.75, 3.128, -16.221], [-4.767, 3.177, -16.221], [-10.82, 0.282, -16.166], [-2.509, 3.75, -15.822], [-4.015, 0.917, -15.805], [-8.523, 0.891, -15.751], [-10.057, 3.738, -15.722], [-1.746, 1.46, -15.384], [-4.758, 4.328, -15.336], [-7.767, 4.242, -15.309], [-10.809, 1.41, -15.248], [-6.242, 5.301, -14.45], [-6.215, 2.563, -14.463], [-0.246, 2.537, -14.445], [-0.365, 5.417, -14.392], [-7.758, 0.97, -13.637], [-1.796, 3.708, -13.609], [-2.57, 1.88, -13.611], [-10.851, 3.67, -13.527], [-4.521, 1.222, -13.39], [-3.708, 4.806, -13.144], [-8.519, 4.596, -13.109], [-9.858, 1.72, -13.09], [-6.333, 0.82, -12.274], [-6.148, 3.989, -12.189], [-10.956, 5.153, -12.13], [-0.518, 3.092, -11.902], [-4.169, 2.352, -11.323], [-10.072, 1.79, -10.194], [-1.945, 1.469, -10.082], [-8.257, 5.542, -10.258], [-3.854, 5.215, -10.241], [-5.956, 1.122, -9.842], [-11.887, 5.868, -9.823], [-2.004, 2.805, -8.012], [-6.054, 2.845, -8.032], [-10.01, 2.867, -8.017], [-8.049, 4.281, -8.073], [0.002, 4.246, -8.016], [-3.998, 4.185, -8.005], [-8.029, 0.0, -6.022], [-10.037, 1.422, -6.022], [-4.015, 0.0, -6.022], [-6.022, 1.422, -6.022], [0.0, 0.0, -6.022], [-2.007, 1.422, -6.022], [-10.037, 2.833, -4.015], [-6.022, 2.833, -4.015], [-2.007, 2.833, -4.015], [-8.029, 4.245, -4.015], [-4.015, 4.245, -4.015], [0.0, 4.245, -4.015], [-8.029, 0.0, -2.007], [-10.037, 1.422, -2.007], [-4.015, 0.0, -2.007], [-6.022, 1.422, -2.007], [0.0, 0.0, -2.007], [-2.007, 1.422, -2.007], [-10.037, 2.833, 0.0], [-6.022, 2.833, 0.0], [-2.007, 2.833, 0.0], [-8.029, 4.245, 0.0], [-4.015, 4.245, 0.0], [0.0, 4.245, 0.0], [-8.029, 0.0, 2.007], [-10.037, 1.422, 2.007], [-4.015, 0.0, 2.007], [-6.022, 1.422, 2.007], [0.0, 0.0, 2.007], [-2.007, 1.422, 2.007], [-10.037, 2.833, 4.015], [-6.022, 2.833, 4.015], [-2.007, 2.833, 4.015], [-8.029, 4.245, 4.015], [-4.015, 4.245, 4.015], [0.0, 4.245, 4.015], [-8.029, 0.0, 6.022], [-10.037, 1.422, 6.022], [-4.015, 0.0, 6.022], [-6.022, 1.422, 6.022], [0.0, 0.0, 6.022], [-2.007, 1.422, 6.022], [-11.986, 4.196, 7.955], [-4.064, 4.239, 8.041], [-8.031, 4.19, 8.033], [-2.002, 2.958, 7.919], [-10.004, 2.737, 8.108], [-6.068, 2.747, 8.139], [-4.035, 0.364, 9.656], [-0.046, 5.737, 9.79], [-1.955, 1.613, 9.905], [-8.107, 5.529, 10.066], [-10.067, 1.378, 10.17], [-6.093, 1.437, 10.299], [-1.157, 4.836, 11.809], [-8.723, 4.018, 12.037], [-1.339, 2.359, 12.245], [-9.757, 1.474, 12.964], [-5.095, 1.761, 13.021], [-5.794, 4.927, 13.112], [-3.296, 4.336, 13.168], [-11.126, 4.213, 13.24], [-2.873, 2.208, 13.576], [-11.869, 2.157, 13.625], [-8.952, 5.16, 13.648], [-1.3, 0.594, 14.439], [-7.462, 0.656, 14.406], [-7.524, 3.416, 14.429], [-1.33, 3.372, 14.638], [-5.926, 1.772, 15.199], [-8.897, 1.745, 15.272], [-2.805, 4.585, 15.35], [-11.915, 4.547, 15.379], [-3.63, 2.27, 15.731], [-11.121, 2.256, 15.766], [-5.092, 5.114, 15.75], [-9.661, 5.146, 15.768], [-5.902, 2.892, 16.152], [-8.877, 2.874, 16.216], [-2.826, 5.734, 16.238], [-11.922, 5.712, 16.254], [-1.357, 1.226, 17.092], [-7.374, 4.038, 17.072], [-7.362, 1.209, 17.041], [-1.363, 4.047, 17.14], [-11.911, 2.35, 18.008], [-5.89, 5.193, 17.952], [-2.852, 2.358, 17.995], [-8.847, 5.184, 17.982], [-11.135, 5.765, 18.432], [-5.12, 2.933, 18.398], [-9.633, 2.934, 18.412], [-3.626, 5.77, 18.428], [-5.889, 0.68, 18.841], [-11.909, 3.506, 18.875], [-8.845, 0.681, 18.837], [-2.854, 3.509, 18.876], [-1.359, 4.653, 19.774], [-7.369, 1.828, 19.725], [-7.354, 4.663, 19.738], [-1.366, 1.821, 19.753], [-11.916, 5.82, 20.633], [-5.89, 2.978, 20.633], [-2.848, 5.817, 20.643], [-8.847, 2.974, 20.621], [-11.133, 3.56, 21.066], [-5.12, 0.725, 21.085], [-9.633, 0.723, 21.055], [-3.636, 3.557, 21.085], [-5.892, 4.13, 21.527], [-11.912, 1.314, 21.504], [-8.845, 4.136, 21.48], [-2.846, 1.312, 21.515], [-1.355, 2.483, 22.386], [-7.368, 5.275, 22.399], [-7.37, 2.431, 22.401], [-1.358, 5.307, 22.41]]}, "structure_relaxed_in_r2scan": {"lattice_angstrom": [[0.0, 5.667, 0.0], [-12.044, 0.0, 0.0], [4.91, 0.478, 39.53]], "species": ["C", "C", "C", "C", "Sc", "Sc", "Sc", "Sc", "C", "C", "C", "C", "Co", "Sc", "Co", "Sc", "C", "C", "Al", "C", "C", "Sc", "Sc", "Sc", "Al", "As", "As", "Sc", "Sc", "As", "As", "Ga", "Ga", "As", "Ga", "Al", "Al", "Al", "As", "As", "As", "Ga", "As", "Ga", "As", "Ga", "As", "Al", "Al", "Al", "As", "As", "As", "Ga", "As", "Ga", "As", "Ga", "As", "Al", "Al", "Al", "As", "As", "As", "Ga", "As", "Ga", "As", "Ga", "As", "Al", "Al", "Al", "As", "As", "As", "Ga", "As", "Ga", "As", "Ga", "As", "As", "As", "As", "Al", "Al", "Al", "Ga", "Ga", "As", "Ga", "As", "As", "As", "As", "Al", "Sc", "Sc", "As", "Sc", "Sc", "C", "C", "C", "Sc", "Co", "Sc", "Co", "C", "C", "C", "C", "Sc", "Sc", "Sc", "Sc", "C", "C", "C", "C", "Co", "Co", "Sc", "Sc", "C", "C", "C", "C", "Sc", "Sc", "Sc", "Sc", "C", "C", "C", "C", "Co", "Co", "Sc", "Sc", "C", "C", "C", "C", "Sc", "Sc", "Sc", "Sc", "C", "C", "C", "C", "Co", "Co", "Sc", "Sc"], "cartesian_positions_angstrom": [[-1.746, 0.318, -16.261], [-7.742, 3.156, -16.238], [-4.754, 3.187, -16.23], [-10.823, 0.322, -16.199], [-2.513, 3.783, -15.847], [-4.028, 0.923, -15.803], [-8.508, 0.91, -15.754], [-10.058, 3.751, -15.732], [-1.747, 1.471, -15.383], [-4.769, 4.346, -15.366], [-7.778, 4.28, -15.356], [-10.814, 1.434, -15.283], [-6.282, 5.251, -14.43], [-6.214, 2.582, -14.48], [-0.269, 2.536, -14.402], [-0.35, 5.413, -14.402], [-7.792, 0.994, -13.629], [-1.824, 3.767, -13.638], [-2.589, 1.936, -13.631], [-10.836, 3.727, -13.54], [-4.492, 1.251, -13.371], [-3.745, 4.818, -13.144], [-8.536, 4.606, -13.091], [-9.891, 1.73, -13.138], [-6.355, 0.814, -12.281], [-6.147, 3.988, -12.166], [-10.985, 5.183, -12.147], [-0.565, 3.132, -11.91], [-4.213, 2.388, -11.277], [-10.098, 1.838, -10.215], [-1.942, 1.428, -10.1], [-8.332, 5.484, -10.295], [-3.773, 5.213, -10.204], [-5.944, 1.055, -9.853], [-11.855, 5.853, -9.832], [-1.99, 2.794, -8.031], [-6.053, 2.812, -8.069], [-10.001, 2.873, -8.018], [-8.031, 4.285, -8.062], [0.007, 4.251, -8.001], [-3.99, 4.172, -7.993], [-8.029, 0.0, -6.022], [-10.037, 1.422, -6.022], [-4.015, 0.0, -6.022], [-6.022, 1.422, -6.022], [0.0, 0.0, -6.022], [-2.007, 1.422, -6.022], [-10.037, 2.833, -4.015], [-6.022, 2.833, -4.015], [-2.007, 2.833, -4.015], [-8.029, 4.245, -4.015], [-4.015, 4.245, -4.015], [0.0, 4.245, -4.015], [-8.029, 0.0, -2.007], [-10.037, 1.422, -2.007], [-4.015, 0.0, -2.007], [-6.022, 1.422, -2.007], [0.0, 0.0, -2.007], [-2.007, 1.422, -2.007], [-10.037, 2.833, 0.0], [-6.022, 2.833, 0.0], [-2.007, 2.833, 0.0], [-8.029, 4.245, 0.0], [-4.015, 4.245, 0.0], [0.0, 4.245, 0.0], [-8.029, 0.0, 2.007], [-10.037, 1.422, 2.007], [-4.015, 0.0, 2.007], [-6.022, 1.422, 2.007], [0.0, 0.0, 2.007], [-2.007, 1.422, 2.007], [-10.037, 2.833, 4.015], [-6.022, 2.833, 4.015], [-2.007, 2.833, 4.015], [-8.029, 4.245, 4.015], [-4.015, 4.245, 4.015], [0.0, 4.245, 4.015], [-8.029, 0.0, 6.022], [-10.037, 1.422, 6.022], [-4.015, 0.0, 6.022], [-6.022, 1.422, 6.022], [0.0, 0.0, 6.022], [-2.007, 1.422, 6.022], [-11.973, 4.197, 7.939], [-4.058, 4.237, 8.03], [-8.022, 4.197, 8.026], [-1.993, 2.959, 7.929], [-9.994, 2.74, 8.107], [-6.059, 2.752, 8.133], [-4.015, 0.346, 9.671], [-0.046, 5.738, 9.778], [-1.942, 1.618, 9.906], [-8.094, 5.532, 10.079], [-10.058, 1.369, 10.151], [-6.081, 1.442, 10.281], [-1.185, 4.805, 11.742], [-8.778, 4.006, 12.021], [-1.342, 2.359, 12.244], [-9.749, 1.461, 12.963], [-5.094, 1.753, 13.022], [-5.748, 4.883, 13.095], [-3.26, 4.32, 13.192], [-11.165, 4.22, 13.24], [-2.898, 2.186, 13.561], [-11.859, 2.146, 13.604], [-8.985, 5.132, 13.658], [-1.307, 0.602, 14.446], [-7.468, 0.668, 14.409], [-7.532, 3.437, 14.422], [-1.336, 3.394, 14.637], [-5.935, 1.772, 15.22], [-8.893, 1.735, 15.297], [-2.811, 4.572, 15.396], [-11.924, 4.549, 15.398], [-3.628, 2.28, 15.723], [-11.126, 2.257, 15.752], [-5.084, 5.126, 15.738], [-9.679, 5.146, 15.765], [-5.914, 2.877, 16.165], [-8.869, 2.859, 16.22], [-2.816, 5.721, 16.259], [-11.939, 5.699, 16.272], [-1.363, 1.222, 17.091], [-7.389, 4.046, 17.052], [-7.366, 1.202, 17.075], [-1.356, 4.041, 17.171], [-11.915, 2.344, 17.993], [-5.89, 5.194, 17.954], [-2.852, 2.352, 17.986], [-8.858, 5.191, 17.975], [-11.134, 5.766, 18.446], [-5.117, 2.936, 18.399], [-9.645, 2.934, 18.414], [-3.635, 5.769, 18.439], [-5.894, 0.677, 18.861], [-11.9, 3.496, 18.878], [-8.859, 0.678, 18.848], [-2.864, 3.499, 18.878], [-1.364, 4.644, 19.804], [-7.372, 1.831, 19.751], [-7.364, 4.668, 19.737], [-1.363, 1.822, 19.745], [-11.92, 5.834, 20.647], [-5.894, 2.995, 20.65], [-2.843, 5.831, 20.653], [-8.847, 2.992, 20.622], [-11.129, 3.571, 21.073], [-5.111, 0.74, 21.099], [-9.641, 0.746, 21.067], [-3.636, 3.573, 21.09], [-5.894, 4.146, 21.544], [-11.922, 1.318, 21.538], [-8.853, 4.149, 21.503], [-2.842, 1.315, 21.544], [-1.362, 2.497, 22.396], [-7.373, 5.307, 22.421], [-7.385, 2.475, 22.409], [-1.359, 5.328, 22.419]]}}, {"contact_face": "(011)", "contact_strains_percent": [7.0, -2.2], "area_angstrom2": 45.5, "formula": "C31Al12As25Co6Ga12Sc27", "electron_barrier_eV": 0.53, "hole_barrier_eV": 1.21, "interface_energy_J_per_m2": 0.23, "rough_electron_barriers_at_the_semiconductors_upper_and_lower_faces_from_the_field_in_its_middle_eV": [0.6, 0.45], "depth_of_the_deepest_atom_whose_bonding_differs_from_the_bulks_angstrom": 3.9, "k_mesh": [4, 4, 1], "largest_force_eV_per_angstrom": 0.041, "relaxation_settled": true, "thickest_mixed_layer_angstrom": 2.4, "contact_atoms": 64, "contact_atoms_over_3.6_angstrom_from_the_semiconductors": 43, "structure_from_the_learned_potential": {"lattice_angstrom": [[4.015, 5.667, 0.0], [-4.015, 5.667, 0.0], [0.519, 3.357, 41.677]], "species": ["Co", "Co", "C", "Sc", "Sc", "C", "C", "C", "C", "Sc", "Sc", "C", "C", "C", "Sc", "Sc", "As", "Sc", "Al", "Ga", "As", "As", "Sc", "Ga", "Al", "As", "Al", "As", "Ga", "As", "Ga", "As", "Al", "Al", "As", "As", "Ga", "As", "Ga", "As", "Al", "Al", "As", "As", "Ga", "As", "Ga", "As", "Al", "Al", "As", "As", "Ga", "As", "Ga", "As", "As", "As", "Al", "Al", "Ga", "Ga", "As", "As", "As", "Sc", "As", "Sc", "Al", "Sc", "C", "C", "Sc", "C", "Sc", "C", "C", "Sc", "C", "Sc", "C", "Co", "Co", "Sc", "Sc", "C", "C", "C", "C", "Sc", "Sc", "C", "C", "C", "C", "Sc", "Sc", "Co", "Co", "Sc", "Sc", "C", "C", "C", "C", "Sc", "Sc", "C", "C", "C", "C", "Sc", "Sc"], "cartesian_positions_angstrom": [[3.628, 5.684, -16.711], [1.613, 2.929, -16.642], [-2.959, 4.429, -15.896], [-1.061, 2.842, -15.816], [0.93, 5.71, -15.794], [-0.862, 7.328, -15.788], [3.066, 6.209, -15.062], [-2.148, 4.522, -14.797], [0.898, 3.526, -14.748], [-2.721, 6.718, -14.623], [-0.823, 9.444, -14.584], [-0.375, 7.162, -14.448], [2.602, 6.734, -13.956], [1.066, 2.993, -13.404], [-0.557, 4.685, -13.339], [0.831, 7.518, -12.707], [0.627, 10.294, -12.374], [-0.003, 1.61, -11.981], [2.186, 3.485, -11.817], [0.64, 5.247, -10.658], [-1.908, 7.315, -10.231], [2.014, 7.382, -10.156], [-2.015, 4.661, -10.136], [3.161, 5.18, -10.133], [-2.022, 8.461, -8.084], [0.027, 4.345, -8.138], [2.09, 8.453, -7.959], [0.025, 9.899, -8.014], [4.015, 5.667, -6.022], [-2.007, 7.089, -6.022], [0.0, 5.667, -6.022], [2.007, 7.089, -6.022], [2.007, 2.833, -4.015], [2.007, 8.5, -4.015], [0.0, 9.911, -4.015], [0.0, 4.245, -4.015], [4.015, 5.667, -2.007], [-2.007, 7.089, -2.007], [0.0, 5.667, -2.007], [2.007, 7.089, -2.007], [-2.007, 8.5, 0.0], [2.007, 8.5, 0.0], [0.0, 9.911, 0.0], [0.0, 4.245, 0.0], [4.015, 5.667, 2.007], [-2.007, 7.089, 2.007], [0.0, 5.667, 2.007], [2.007, 7.089, 2.007], [-2.007, 8.5, 4.015], [2.007, 8.5, 4.015], [0.0, 9.911, 4.015], [0.0, 4.245, 4.015], [4.015, 5.667, 6.022], [-2.007, 7.089, 6.022], [0.0, 5.667, 6.022], [2.007, 7.089, 6.022], [-0.008, 4.173, 7.935], [0.007, 9.888, 8.028], [-1.998, 8.48, 8.035], [2.001, 8.442, 8.106], [-0.002, 5.592, 9.853], [0.0, 11.34, 9.972], [-1.993, 7.154, 10.087], [1.981, 7.136, 10.242], [0.173, 4.293, 11.882], [-0.165, 7.59, 12.078], [0.195, 10.216, 12.172], [0.371, 1.641, 12.566], [-1.558, 5.182, 13.281], [1.922, 5.566, 13.386], [0.579, 7.288, 14.274], [-0.091, 1.221, 14.688], [0.228, 10.254, 14.97], [2.002, 4.284, 15.032], [-1.9, 7.367, 15.041], [-1.605, 4.935, 15.226], [0.337, 7.835, 15.438], [-1.485, 2.733, 15.978], [0.169, 1.05, 16.094], [0.353, 5.452, 16.159], [2.224, 3.787, 16.285], [-2.287, 5.399, 17.042], [-0.219, 8.323, 17.085], [3.061, 5.498, 17.718], [1.048, 2.587, 17.78], [1.263, 7.043, 17.83], [-0.76, 4.193, 17.818], [-0.968, 8.801, 18.88], [-2.987, 5.966, 18.833], [1.37, 9.169, 19.012], [-0.663, 6.326, 19.002], [1.652, 6.729, 19.178], [-0.354, 3.888, 19.176], [-0.556, 8.487, 20.215], [-2.588, 5.666, 20.189], [1.61, 4.427, 20.267], [-0.398, 1.581, 20.283], [0.939, 7.259, 21.026], [-1.066, 4.432, 21.016], [0.259, 10.086, 21.778], [-1.738, 7.254, 21.78], [2.445, 6.021, 21.86], [0.438, 3.197, 21.832], [0.223, 7.803, 22.881], [-1.78, 4.967, 22.839], [-1.493, 2.508, 23.027], [0.526, 5.346, 23.04], [2.828, 5.697, 23.217], [0.842, 2.869, 23.172], [0.629, 7.479, 24.235], [-1.408, 4.637, 24.194], [-1.182, 9.078, 24.319], [-3.215, 6.228, 24.281]]}, "structure_relaxed_in_r2scan": {"lattice_angstrom": [[4.015, 5.667, 0.0], [-4.015, 5.667, 0.0], [0.265, 3.338, 41.686]], "species": ["Co", "Co", "C", "Sc", "Sc", "C", "C", "C", "C", "Sc", "Sc", "C", "C", "C", "Sc", "Sc", "As", "Sc", "Al", "Ga", "As", "As", "Sc", "Ga", "Al", "As", "Al", "As", "Ga", "As", "Ga", "As", "Al", "Al", "As", "As", "Ga", "As", "Ga", "As", "Al", "Al", "As", "As", "Ga", "As", "Ga", "As", "Al", "Al", "As", "As", "Ga", "As", "Ga", "As", "As", "As", "Al", "Al", "Ga", "Ga", "As", "As", "As", "Sc", "As", "Sc", "Al", "Sc", "C", "C", "Sc", "C", "Sc", "C", "C", "Sc", "C", "Sc", "C", "Co", "Co", "Sc", "Sc", "C", "C", "C", "C", "Sc", "Sc", "C", "C", "C", "C", "Sc", "Sc", "Co", "Co", "Sc", "Sc", "C", "C", "C", "C", "Sc", "Sc", "C", "C", "C", "C", "Sc", "Sc"], "cartesian_positions_angstrom": [[3.807, 5.708, -16.675], [1.771, 2.895, -16.66], [-2.768, 4.4, -15.865], [-0.891, 2.854, -15.799], [1.113, 5.719, -15.823], [-0.713, 7.274, -15.815], [3.229, 6.203, -15.019], [-2.002, 4.441, -14.706], [1.082, 3.479, -14.787], [-2.518, 6.663, -14.625], [-0.671, 9.43, -14.577], [-0.208, 7.146, -14.478], [2.664, 6.668, -13.933], [1.184, 2.946, -13.431], [-0.311, 4.681, -13.348], [0.934, 7.532, -12.724], [0.952, 10.265, -12.57], [0.107, 1.488, -12.023], [2.242, 3.546, -11.795], [0.738, 5.337, -10.667], [-1.768, 7.345, -10.241], [2.096, 7.462, -10.18], [-1.97, 4.718, -10.205], [3.311, 5.275, -10.082], [-2.027, 8.476, -8.094], [0.024, 4.356, -8.135], [2.1, 8.485, -7.955], [0.03, 9.879, -7.964], [4.015, 5.667, -6.022], [-2.007, 7.089, -6.022], [0.0, 5.667, -6.022], [2.007, 7.089, -6.022], [2.007, 2.833, -4.015], [2.007, 8.5, -4.015], [0.0, 9.911, -4.015], [0.0, 4.245, -4.015], [4.015, 5.667, -2.007], [-2.007, 7.089, -2.007], [0.0, 5.667, -2.007], [2.007, 7.089, -2.007], [-2.007, 8.5, 0.0], [2.007, 8.5, 0.0], [0.0, 9.911, 0.0], [0.0, 4.245, 0.0], [4.015, 5.667, 2.007], [-2.007, 7.089, 2.007], [0.0, 5.667, 2.007], [2.007, 7.089, 2.007], [-2.007, 8.5, 4.015], [2.007, 8.5, 4.015], [0.0, 9.911, 4.015], [0.0, 4.245, 4.015], [4.015, 5.667, 6.022], [-2.007, 7.089, 6.022], [0.0, 5.667, 6.022], [2.007, 7.089, 6.022], [-0.001, 4.179, 7.934], [0.008, 9.895, 8.01], [-1.99, 8.478, 8.041], [2.0, 8.449, 8.118], [0.018, 5.578, 9.87], [-0.007, 11.34, 9.967], [-1.995, 7.127, 10.061], [1.989, 7.15, 10.232], [0.195, 4.314, 11.915], [-0.192, 7.577, 12.054], [0.129, 10.219, 12.15], [0.33, 1.617, 12.569], [-1.579, 5.159, 13.276], [1.919, 5.641, 13.484], [0.486, 7.35, 14.225], [-0.136, 1.206, 14.667], [0.206, 10.216, 14.964], [1.965, 4.303, 15.081], [-1.945, 7.268, 15.055], [-1.632, 4.861, 15.227], [0.268, 7.791, 15.434], [-1.54, 2.657, 15.976], [0.127, 1.047, 16.096], [0.289, 5.363, 16.207], [2.184, 3.734, 16.296], [-2.34, 5.337, 17.076], [-0.276, 8.249, 17.078], [3.014, 5.458, 17.714], [0.993, 2.525, 17.788], [1.19, 6.962, 17.828], [-0.826, 4.135, 17.844], [-1.025, 8.759, 18.877], [-3.042, 5.922, 18.859], [1.286, 9.106, 19.029], [-0.72, 6.294, 19.014], [1.584, 6.677, 19.182], [-0.455, 3.811, 19.198], [-0.633, 8.448, 20.222], [-2.645, 5.63, 20.204], [1.534, 4.378, 20.267], [-0.486, 1.537, 20.297], [0.853, 7.2, 21.042], [-1.142, 4.403, 21.023], [0.187, 10.044, 21.79], [-1.819, 7.219, 21.79], [2.34, 5.967, 21.862], [0.344, 3.141, 21.853], [0.165, 7.767, 22.877], [-1.845, 4.944, 22.844], [-1.565, 2.482, 23.038], [0.446, 5.292, 23.058], [2.744, 5.665, 23.21], [0.749, 2.838, 23.203], [0.546, 7.441, 24.23], [-1.515, 4.613, 24.205], [-1.274, 9.025, 24.325], [-3.314, 6.206, 24.298]]}}], "notes_on_the_results": {"notes": ["in all of its cells the two crystals have mixed, so the interface isn't abrupt: the barrier there is that of the mixed layer found, and not of the contact's own crystal and face, and the interface energy includes the heat of that reaction, as far as this thin cell and short search let it go", "the search could add or remove atoms at the chemical potentials given, as if from a reservoir, and the interface energy includes what that gained; had the two crystals been their only source, with pure elements left over or the alloy's proportions shifted, the same cells would give 1.46 J/m², or less if those elements reacted in turn"]}, "run_times": ["structure search with the learned potential PET-MAD, 4 runs (113 to 225 atoms): 664 to 1,591 s each on 16 vCPUs (AMD EPYC).", "r²SCAN relaxation in our DFT code (225 atoms): 270 s on 60 vCPUs (AMD EPYC).", "r²SCAN single point in our DFT code (225 atoms): 477 s on 60 vCPUs (AMD EPYC).", "r²SCAN relaxation in our DFT code, 2 runs (113 to 158 atoms): 299 to 389 s each on 16 vCPUs (Intel Xeon).", "r²SCAN single point in our DFT code, 2 runs (113 to 158 atoms): 234 to 300 s each on 16 vCPUs (AMD EPYC)."]}